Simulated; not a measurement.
{"formula": "NdB6", "space_group": "Pm-3m", "property": "relaxed structure and ground state", "method": {"name": "BEEF-vdW", "program": "VASP 6.6.1", "in_general": "The crystal is relaxed with density functional theory in VASP, a plane-wave PAW code, using BEEF-vdW, a nonlocal van der Waals functional that was trained on molecules, solids and surfaces, with spin. DFT starts from a learned potential's guess (PET-MAD or PET-OMat) where that lies near the starting structure, and from the starting structure too where the guess goes far. A few collinear magnetic orders are tried wherever a moment survives, and the relaxation keeps the starting symmetry unless such an order lowers it. All this is at 0 K, for perfectly ordered crystals, without zero-point energy, spin–orbit coupling or a Hubbard U. VASP gives the energies, forces and stresses, and our own optimiser moves the atoms and the cell, with the stress corrected for the finite cutoff.", "caveats": ["Holding 4f in the core can leave false steps in formation energy against La and Lu, which keep it in the valence. We haven't measured them in BEEF-vdW. A frozen 4f shell overstates the lanthanides' contraction. In our r²SCAN tests against measured cells, insulators' volumes were typically 2% too large with Pr or Nd and 1 to 2% too small with Dy to Tm, against 0.5% too large with Y, La or Lu.", "Our PAW files hold the 4f electrons of Nd in the core, as those of a trivalent ion, so its 4f moments and levels are left out unless a method treats that shell by name."]}, "notes": ["Nd is calculated as trivalent, with its 4f electrons held in the core, so their moment and levels are left out.", "Holding 4f in the core can leave false steps in formation energy against La and Lu, which keep it in the valence. We haven't measured them in BEEF-vdW. A frozen 4f shell overstates the lanthanides' contraction. In our r²SCAN tests against measured cells, insulators' volumes were typically 2% too large with Pr or Nd and 1 to 2% too small with Dy to Tm, against 0.5% too large with Y, La or Lu."], "values": {"volume_Å3_per_atom": 10.09, "density_g_per_cm3": 4.91, "formation_energy_eV_per_atom": -0.473, "band_gap_eV": 0.0, "magnetic_order_without_4f_moments": "none"}, "structure": {"cell": {"a": 4.134}, "sites": [["Nd", "1a", 0, 0, 0], ["B", "6f", 0.1994, 0.5, 0.5]], "relaxed_in": "BEEF-vdW", "starting_structure": "a measured one from the Crystallography Open Database", "before_relaxation": {"space_group": "Pm-3m", "cell": {"a": 4.128}, "sites": [["Nd", "1a", 0, 0, 0], ["B", "6f", 0.207, 0.5, 0.5]]}}, "measured": ["Measured at an unlisted temperature: a = 4.128 Å (Blum and Bertaut, Acta Crystallographica 7, 81, 1954; COD 2311004). The relaxed volume is 0.4% larger. In the measured cell, the relaxed fractional coordinates put every atom within 0.04 Å of its measured place."], "notes_on_the_results": {"notes": ["Relaxed NdB₆: space group Pm-3m, 7 atoms in the primitive cell, 10.09 Å³ per atom, 4.91 g/cm³", "Neighbours: Nd has 24 B at 3.04 Å. B has 5 B (1 at 1.65 and 4 at 1.76 Å) and 4 Nd at 3.04 Å.", "Formation energy: −0.473 eV per atom, from double hcp Nd (space group P6_3/mmc) and α-rhombohedral B (space group R-3m).", "Magnetism: no moments survive from a start with parallel spins. Nd's 4f moment is left out, since its 4f electrons are held in the core.", "Band gap (BEEF-vdW): none, so it is a metal. The density of states at the Fermi level, averaged over about 0.1 eV, is 0.11 per eV per atom."]}, "run_times": {"this_calculation": ["VASP, BEEF-vdW single point, 2 runs (7 atoms): 13 s (54 k-points, spin-polarised, light settings) and 18 s (686 k-points) on 16 vCPUs.", "The learned potential PET-OMat, finite-difference Hessian to precondition DFT's relaxation (7 atoms): 14 s on 4 vCPUs (AMD EPYC).", "VASP, BEEF-vdW relaxation (7 atoms, 256 k-points, 3 steps): 27 s on 16 vCPUs (AMD EPYC).", "VASP, BEEF-vdW single point with band energies (7 atoms, 686 k-points, bands at 78 k-points): 32 s on 16 vCPUs (AMD EPYC).", "Together these used 25 vCPU-minutes."]}}